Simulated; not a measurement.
{"formula": "Pd8ZnAl2", "space_group": "Immm", "property": "Bader charges", "method": {"name": "r²SCAN, with Bader's analysis of the density", "program": "our DFT code", "known_error": "In our tests on over 100 crystals, our DFT code's and VASP's mean charges of an element differed by 0.01 e in the median, and by about 0.3 e at most, in perchlorates, where our DFT code's match a calculation with all the electrons."}, "notes": ["Sites are numbered by element in the order of the structure's list, and are given only where an element's atoms differ by 0.05 e or more.", "A Bader charge is not an oxidation state: in a salt it's usually smaller, and in an alloy it also counts how the atoms share the space.", "Our own script averages the atoms' charges, and gives any maximum of the density on a bond between two like atoms of a non-metal or metalloid to those atoms.", "Electrons between the atoms, as in an electride, count as an atom's unless the density has a maximum there."], "structure": {"cell": {"a": 4.074, "b": 6.931, "c": 11.532}, "sites": [["Pd", "4g", 0, 0.3099, 0], ["Pd", "4i", 0, 0, 0.143], ["Pd", "8l", 0, 0.2189, 0.3407], ["Zn", "2b", 0, 0.5, 0.5], ["Al", "4j", 0.5, 0, 0.3034]], "relaxed_in": "r²SCAN", "starting_structure": "a calculated one from the Alexandria database"}, "values": {"mean_charges_e": {"Pd": -0.55, "Zn": 0.54, "Al": 1.92}, "charges_of_unlike_sites_e": {"Pd1": -0.45, "Pd2": -0.34, "Pd3": -0.7}, "mean_basin_volumes_Å3": {"Pd": 17.5, "Zn": 11.2, "Al": 6.0}}, "ground_state": {"method": "r²SCAN", "program": "our DFT code", "energy_above_hull_meV_per_atom": 40, "magnetic_order": "none"}, "run_times": {"this_property": ["Our DFT code, r²SCAN single point with Bader charges (11 atoms, 540 k-points): 64 s on 4 vCPUs (Intel Xeon)."]}}